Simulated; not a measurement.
{"formula": "Na14Cd2O9", "space_group": "P-3", "property": "electronic permittivity and Born charges", "method": {"name": "HSE06 perturbation theory, with the ions held, on the structure from r²SCAN", "program": "dft", "known_error": "In our tests of HSE06 on 19 crystals without moments, the electronic permittivity was typically 2% from the measured one, and at worst 35% too low."}, "notes": ["The indices and the reflectance, at normal incidence, hold well below the gap and above the vibrations, and the polarisability is by Clausius and Mossotti's relation. A single permittivity is a mean over directions, and the single index and the reflectance follow from the mean electronic permittivity. The principal indices are listed lowest first, and the birefringence is their spread.", "Tensors have x along a and y in the plane of a and b, and a Born tensor is that of the atom at its site's listed position, with a row for each direction of the field. An element's sites are numbered in the structure's order.", "The structure's stability wasn't tested in HSE06.", "The remaining notes are on the crystal's structure and ground state.", "The gap of an oxide of Zn, Cd, In or tetravalent Sn in r²SCAN is often half the real one."], "values": {"electronic_permittivity": 2.87, "refractive_index": 1.69, "principal_refractive_indices": [1.69, 1.694, 1.694], "birefringence": 0.004, "reflectance_below_the_gap": 0.066, "electronic_polarisability_Å3_per_formula_unit": 33.7, "electronic_permittivity_tensor": [[2.87, 0, 0], [0, 2.87, 0], [0, 0, 2.86]], "born_charges_e": [{"site": "Na1", "mean": 0.93, "tensor": [[0.95, -0.06, 0], [0.06, 0.95, 0], [0, 0, 0.9]]}, {"site": "Na2", "mean": 0.92, "tensor": [[0.99, -0.01, -0.11], [-0.02, 0.91, -0.02], [-0.12, -0.08, 0.87]]}, {"site": "Na3", "mean": 0.97, "tensor": [[0.89, 0.11, 0.11], [0.08, 1.01, 0.01], [0.06, 0.02, 1.02]]}, {"site": "Cd", "mean": 1.8, "tensor": [[1.79, -0.01, 0], [0.01, 1.79, 0], [0, 0, 1.82]]}, {"site": "O1", "mean": -1.79, "tensor": [[-1.83, 0.04, 0], [-0.04, -1.83, 0], [0, 0, -1.7]]}, {"site": "O2", "mean": -1.84, "tensor": [[-1.69, -0.01, 0], [0.01, -1.69, 0], [0, 0, -2.15]]}, {"site": "O3", "mean": -1.89, "tensor": [[-2.23, 0.06, -0.2], [0.05, -1.66, -0.01], [-0.19, -0.01, -1.8]]}]}, "structure": {"cell": {"a": 6.728, "c": 9.374}, "sites": [["Na", "2c", 0, 0, 0.2539], ["Na", "6g", 0.0411, 0.3583, 0.0922], ["Na", "6g", 0.0609, 0.6867, 0.4094], ["Cd", "2d", "1/3", "2/3", 0.7403], ["O", "1a", 0, 0, 0], ["O", "2d", "1/3", "2/3", 0.9753], ["O", "6g", 0.0388, 0.6947, 0.6598]], "relaxed_in": "r²SCAN", "starting_structure": "a calculated one from the Materials Project"}, "ground_state": {"method": "r²SCAN", "program": "dft", "energy_above_hull_meV_per_atom": 2, "magnetic_order": "none"}, "run_times": {"this_property": ["HSE06 single point (25 atoms, 18 k-points): 29 s on 16 vCPUs (Intel Xeon).", "HSE06 DFPT permittivity and Born charges with their ground state (25 atoms, 18 k-points, further k-points of its own for the field's response): 88 s on 32 vCPUs (Intel Xeon).", "Together these used 55 vCPU-minutes."]}}